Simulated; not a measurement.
{"formula": "Ca2Au6Ge", "space_group": "Fm-3m", "property": "Mössbauer parameters", "of": {"nucleus": "197Au"}, "method": {"name": "r²SCAN", "program": "dft", "known_error": "Those of linear gold(I) were 11 to 38% too small, and those of square-planar gold(III) up to 1.9 mm/s off, most of all where the measured one is near zero."}, "notes": ["Spin–orbit coupling is left out, which can move the gradients at and beside Au. In our tests it moved some heavy elements' by next to nothing, and Bi's in Bi₂Se₃ by over half.", "The line was fitted to shifts from −1.47 to +2.45 mm/s, so one outside that range may be further off."], "caution": "The crystal's structure or ground state is in some doubt; see the notes after the results.", "values": {"sites": {"Au": {"isomer_shift_mm_per_s": null, "quadrupole_splitting_mm_per_s": -1.55, "Vzz_1e21_V_per_m2": -14.6, "asymmetry": 0, "Vzz_axis": "along ⟨100⟩ (towards a neighbouring Ge)"}}}, "structure": {"cell": {"a": 9.122}, "sites": [["Ca", "8c", 0.25, 0.25, 0.25], ["Au", "24e", 0.2766, 0, 0], ["Ge", "4a", 0, 0, 0]], "relaxed_in": "r²SCAN", "starting_structure": "a calculated one from the Alexandria database"}, "ground_state": {"method": "r²SCAN", "program": "dft", "energy_above_hull_meV_per_atom": 89, "magnetic_order": "none"}, "notes_on_the_results": {"notes": ["The parameters are for atoms at rest. Velocities are for the γ ray of 77.3 keV. The splitting has the sign of eQVzz, for the ground level's tabulated quadrupole moment Q of +547 mb (Stone, IAEA, INDC(NDS)-0833, 2021).", "At Au the isomer shift comes out as +3.91 mm/s.", "By Löwdin's projections in the DFT code, Au's d orbitals hold 9.71 electrons, and dxy + dx²−y² − (dxz + dyz)/2 − dz² is +0.07, with z along the axis of Vzz. These counts move charge from anions to cations, so they compare only between sites with like neighbours, and to about 0.03 electron. A positive imbalance makes Vzz more positive, but uneven p orbitals, which aren't counted, often outweigh it.", "The isomer shift is against a source in Pt, from the density at the nucleus by a straight line that is fitted to the measured shifts of 12 sites. It misses those by nearly a fifth of their range, so the shift isn't given as a value.", "The remaining notes are on the crystal's structure and ground state.", "Another structure of this formula, one from Alexandria in space group P-3m1, lies 57 meV per atom below the crystal."]}, "run_times": {"this_property": ["r²SCAN single point with electric field gradients (9 atoms, 13×13×13 k-mesh): 57 s on 4 vCPUs (Intel Xeon).", "r²SCAN single point with electric field gradients on a coarser k-mesh as a check (9 atoms, 1,024 k-points): 35 s on 4 vCPUs (Intel Xeon).", "r²SCAN single point (9 atoms, 8×8×8 k-mesh): 15 s on 4 vCPUs (Intel Xeon).", "Together these used 7.1 vCPU-minutes."]}}